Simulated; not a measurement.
{"material": "amorphous SiO₂/largely crystalline HfO₂ with an oxide layer of 50% La and 50% Th", "family": "dipole layers between amorphous silica and largely crystalline hafnia", "design": {"dopant": "Th", "codopant": "La", "share": 50}, "added_cations_1e14_per_cm2": {"La": 3.63, "Th": 3.63}, "method": "Learned potentials made this structure. NEP89 quenched the two films, and PET-MAD relaxed them, and then, with every mass set to 25 u, melted the middle of the stack at 5000 K, held it at 3200 K for 4.5 ps, cooled it to 1400 K in 9 ps and then to 100 K, and relaxed it. r²SCAN at 500 eV (PAW, Γ point, dipole correction) then relaxed it for up to 12 steps, towards 0.12 eV/Å. Atoms tagged 0 stayed where the potentials put them, and those tagged 2 moved as one body. The undoped stacks' and crystalline oxides' values were calculated beforehand in the DFT code, with the same PAW files. A threshold shift is the vacuum step of a blank, which is the same stack with a layer of HfO₂, less this stack's.", "check_against_measurements": "This method missed its check: for six elements, differences between mean shifts were 0.32 V off, where 0.25 was allowed and predicting no change gives 0.44. That supports a large change's direction, and not its size. The other quantities are unchecked. No measured shift was compared for Th.", "limits": "There is no silicon channel, gate metal or fixed charge, and the layer was put at the interface by hand. The potentials have no explicit long-range electrostatics. PET-MAD's energies favour large dipoles more than r²SCAN's do, so it probably exaggerates differences between layers. The slab's free faces can set its gap. The melt's height is fixed by an assumed volume for each oxide, which the added thickness mostly repeats.", "note": "This is one small glass. Its step scatters from glass to glass by 0.6 to 1.2 V, depending on the layer, so only the mean of many is a prediction. A state's shares are as the DFT code divides it among the atoms, and another division would give other shares.", "zero_of_the_shifts": "The blank only adds HfO₂ to HfO₂, which should shift nothing, yet its vacuum step lies 0.26 ± 0.05 V from that of the stack with no layer, for an unknown cause. So the zero of these shifts is unsure by about that much, and those from the blank were mostly more negative than the measured ones.", "threshold_shift_of_all_cells_V": {"mean": -0.472, "standard_error": 0.069, "cells": 128, "mean_from_the_stack_with_no_layer": -0.207}, "r2SCAN": {"vacuum_step_hafnia_less_silica_eV": -1.253, "slab_gap_eV": 4.091, "highest_filled_state_shares": {"O": 0.92, "Si": 0.01, "Hf": 0.01, "Th": 0.05, "La": 0.0}, "lowest_empty_state_shares": {"O": 0.44, "Si": 0.01, "Hf": 0.12, "Th": 0.3, "La": 0.13}, "threshold_shift_V": -0.373, "largest_force_left_eV_per_angstrom": 0.099, "dopants": {"La": {"effective_coordination_number": 6.08, "oxygen_bond_angstrom": 2.471, "share_of_its_oxygens_on_Si": 0.5, "share_of_its_oxygens_on_Hf": 0.46}, "Th": {"effective_coordination_number": 5.31, "oxygen_bond_angstrom": 2.3, "share_of_its_oxygens_on_Si": 0.35, "share_of_its_oxygens_on_Hf": 0.55}}, "Si_O_Si_bridges": 42, "oxygens_on_one_Si": 13, "O_O_bonds": 0}, "structure_from_the_learned_potentials": {"cell_angstrom": [10.5, 10.5, 30.0], "elements": "O Si O O O O O O O O O O O Si Si Si O O Si Si O O O O Si Si O Si Si O Si O Si O O O O Si O Si Si O O O Si O O O O O Si O O O O O O O Si O Si O Si O O Si Si Si Si O O O O Hf O O O Hf O O O Hf O O Hf O O Hf Hf O O Hf O O O O Hf O O O O Hf Hf O Hf O Hf Hf O Hf O O O Hf O O Hf O O Hf O O O Hf Hf O Hf O O O O Hf Hf O O Hf O O O O O Hf O O Th O O O La O Th Th O O O O O La O O Th La La O O O", "tags": "1001100011101111001100100000111001101100011111010110100111100001110011001211212221112211222111111221212222212112122211212211211122122112211122211111111111111111111111", "positions_angstrom": [[0.888, 4.416, 17.56], [8.002, 7.991, 6.203], [7.133, 3.147, 7.574], [7.845, 6.612, 9.715], [10.373, 2.778, 10.665], [8.863, 3.274, 5.666], [6.727, 7.056, 5.816], [1.797, 2.548, 8.653], [10.151, 7.982, 13.837], [10.323, 4.886, 12.263], [2.643, 6.448, 11.03], [3.029, 1.208, 6.739], [2.834, 8.05, 13.021], [6.56, 9.769, 12.113], [9.611, 3.486, 11.946], [1.398, 4.869, 16.123], [7.755, 9.486, 5.541], [6.931, 1.698, 5.317], [4.031, 3.603, 12.053], [2.663, 8.056, 11.421], [6.109, 5.636, 7.949], [7.339, 0.576, 7.677], [0.476, 0.436, 9.715], [2.779, 5.827, 8.555], [5.842, 5.8, 6.362], [6.678, 1.872, 8.444], [9.803, 2.257, 8.122], [6.895, 0.259, 6.119], [4.974, 9.22, 9.626], [9.693, 2.551, 13.28], [9.987, 7.22, 15.295], [10.271, 7.116, 8.334], [10.006, 3.238, 6.803], [10.306, 10.14, 12.149], [4.341, 5.03, 12.814], [5.298, 10.439, 6.121], [5.141, 5.863, 10.248], [6.9, 2.269, 11.516], [10.113, 4.796, 7.249], [2.876, 5.554, 6.955], [8.895, 7.682, 8.992], [7.101, 2.147, 9.927], [2.755, 3.018, 12.86], [6.027, 10.088, 10.493], [9.467, 9.425, 13.385], [6.168, 8.04, 11.94], [8.03, 8.326, 7.788], [3.421, 4.018, 10.56], [1.516, 6.285, 6.37], [7.945, 9.164, 12.977], [0.092, 9.649, 10.62], [4.183, 9.732, 8.287], [7.261, 0.876, 12.199], [0.881, 2.665, 6.154], [4.234, 6.1, 6.231], [9.316, 8.831, 10.053], [5.394, 2.761, 11.893], [3.813, 8.798, 10.643], [3.523, 5.525, 9.994], [3.01, 3.944, 6.761], [10.464, 6.344, 6.91], [6.355, 4.455, 5.547], [4.367, 0.51, 7.324], [8.849, 6.092, 15.119], [1.293, 8.607, 10.787], [6.264, 6.534, 9.257], [2.219, 2.569, 7.073], [7.271, 3.165, 5.961], [0.374, 2.02, 9.324], [5.717, 7.982, 8.94], [9.401, 7.14, 5.904], [5.075, 1.674, 8.227], [7.34, 9.855, 17.608], [9.192, 10.074, 24.255], [2.675, 10.403, 14.735], [7.224, 10.068, 20.506], [5.691, 8.61, 22.862], [9.022, 5.97, 20.583], [2.192, 0.833, 22.675], [2.192, 3.359, 22.863], [7.442, 0.867, 24.631], [5.631, 5.954, 20.448], [0.914, 6.434, 15.672], [2.96, 4.893, 15.774], [7.441, 7.492, 23.151], [3.94, 6.118, 24.623], [2.586, 9.063, 17.591], [4.216, 9.099, 14.373], [2.192, 10.076, 24.256], [3.943, 8.926, 24.683], [9.19, 0.828, 22.672], [5.709, 0.976, 20.474], [7.493, 2.105, 20.942], [5.647, 7.654, 18.999], [2.047, 9.37, 20.159], [7.444, 7.346, 21.011], [6.194, 0.922, 16.843], [3.942, 0.868, 24.626], [2.192, 8.608, 22.864], [5.161, 7.287, 14.667], [5.692, 6.084, 22.67], [2.394, 5.706, 20.648], [3.941, 2.243, 23.156], [9.191, 3.354, 22.867], [5.692, 4.827, 24.252], [7.438, 3.678, 24.682], [3.94, 7.494, 23.153], [0.444, 3.113, 19.016], [7.44, 8.926, 24.678], [3.715, 8.448, 19.235], [3.962, 1.845, 21.067], [0.443, 3.675, 24.682], [7.682, 3.858, 17.105], [5.692, 10.077, 24.255], [9.193, 8.605, 22.863], [0.439, 6.116, 24.631], [9.036, 0.726, 20.478], [1.978, 1.696, 18.792], [9.195, 6.077, 22.671], [2.311, 0.766, 20.537], [2.186, 6.082, 22.673], [3.942, 3.677, 24.681], [5.863, 4.823, 18.698], [7.492, 8.539, 19.191], [0.441, 7.488, 23.157], [8.833, 7.066, 18.884], [7.44, 3.55, 19.108], [0.653, 3.978, 14.971], [0.442, 8.925, 24.683], [7.441, 6.119, 24.623], [3.971, 7.393, 21.032], [2.191, 4.826, 24.255], [7.44, 2.24, 23.157], [0.399, 6.888, 20.872], [9.326, 4.338, 19.427], [0.442, 2.24, 23.156], [5.691, 3.36, 22.861], [7.291, 4.802, 20.769], [6.625, 4.513, 14.561], [0.399, 1.598, 20.901], [5.694, 0.834, 22.674], [9.192, 4.825, 24.255], [0.439, 0.865, 24.627], [1.279, 4.134, 20.402], [2.93, 0.64, 16.891], [4.092, 4.774, 20.744], [9.788, 10.445, 14.576], [2.576, 6.72, 18.914], [1.147, 1.501, 13.896], [4.669, 2.247, 16.518], [9.44, 0.141, 16.82], [6.272, 6.297, 13.121], [4.94, 10.029, 16.104], [9.521, 9.691, 19.242], [7.94, 3.542, 11.834], [4.377, 10.405, 19.35], [0.784, 1.337, 16.325], [5.176, 4.571, 16.484], [9.222, 1.839, 18.763], [9.85, 8.346, 16.459], [8.613, 3.786, 15.154], [0.579, 7.909, 18.588], [1.852, 5.428, 13.262], [5.323, 10.068, 13.177], [7.817, 1.459, 15.867], [6.269, 1.835, 18.708]]}, "structure_after_r2SCAN": {"cell_angstrom": [10.5, 10.5, 30.0], "elements": "O Si O O O O O O O O O O O Si Si Si O O Si Si O O O O Si Si O Si Si O Si O Si O O O O Si O Si Si O O O Si O O O O O Si O O O O O O O Si O Si O Si O O Si Si Si Si O O O O Hf O O O Hf O O O Hf O O Hf O O Hf Hf O O Hf O O O O Hf O O O O Hf Hf O Hf O Hf Hf O Hf O O O Hf O O Hf O O Hf O O O Hf Hf O Hf O O O O Hf Hf O O Hf O O O O O Hf O O Th O O O La O Th Th O O O O O La O O Th La La O O O", "tags": "1001100011101111001100100000111001101100011111010110100111100001110011001211212221112211222111111221212222212112122211212211211122122112211122211111111111111111111111", "positions_angstrom": [[0.836, 4.406, 17.539], [8.002, 7.991, 6.203], [7.133, 3.147, 7.574], [7.84, 6.614, 9.709], [10.344, 2.802, 10.651], [8.863, 3.274, 5.666], [6.727, 7.056, 5.816], [1.797, 2.548, 8.653], [10.08, 8.012, 13.814], [10.253, 4.918, 12.229], [2.64, 6.478, 11.007], [3.029, 1.208, 6.739], [2.775, 8.055, 13.012], [6.484, 9.787, 12.109], [9.551, 3.513, 11.911], [1.274, 4.883, 16.087], [7.755, 9.486, 5.541], [6.931, 1.698, 5.317], [3.952, 3.611, 12.051], [2.626, 8.079, 11.411], [6.109, 5.636, 7.949], [7.339, 0.576, 7.677], [0.475, 0.452, 9.724], [2.779, 5.827, 8.555], [5.842, 5.8, 6.362], [6.678, 1.872, 8.444], [9.803, 2.257, 8.122], [6.895, 0.259, 6.119], [4.947, 9.222, 9.636], [9.606, 2.572, 13.237], [9.851, 7.245, 15.262], [10.271, 7.116, 8.334], [10.006, 3.238, 6.803], [10.244, 10.165, 12.136], [4.233, 5.039, 12.809], [5.298, 10.439, 6.121], [5.134, 5.838, 10.252], [6.84, 2.295, 11.516], [10.113, 4.796, 7.249], [2.876, 5.554, 6.955], [8.895, 7.682, 8.992], [7.076, 2.153, 9.932], [2.678, 3.0, 12.836], [5.997, 10.108, 10.483], [9.389, 9.446, 13.358], [6.067, 8.062, 11.923], [8.03, 8.326, 7.788], [3.363, 4.026, 10.551], [1.516, 6.285, 6.37], [7.877, 9.173, 12.928], [0.058, 9.668, 10.615], [4.183, 9.732, 8.287], [7.179, 0.906, 12.216], [0.881, 2.665, 6.154], [4.234, 6.1, 6.231], [9.289, 8.853, 10.035], [5.329, 2.789, 11.878], [3.75, 8.865, 10.638], [3.51, 5.528, 9.996], [3.01, 3.944, 6.761], [10.464, 6.344, 6.91], [6.355, 4.455, 5.547], [4.367, 0.51, 7.324], [8.698, 6.146, 15.024], [1.239, 8.608, 10.798], [6.255, 6.528, 9.267], [2.219, 2.569, 7.073], [7.271, 3.165, 5.961], [0.37, 2.032, 9.324], [5.682, 7.968, 8.968], [9.401, 7.14, 5.904], [5.075, 1.674, 8.227], [7.28, 9.885, 17.587], [9.172, 10.088, 24.228], [2.597, 10.423, 14.698], [7.196, 10.091, 20.476], [5.671, 8.624, 22.835], [8.996, 5.987, 20.555], [2.172, 0.847, 22.648], [2.172, 3.372, 22.837], [7.422, 0.881, 24.604], [5.594, 5.983, 20.415], [0.76, 6.444, 15.678], [2.828, 4.92, 15.698], [7.421, 7.506, 23.125], [3.92, 6.132, 24.596], [2.508, 9.107, 17.572], [4.148, 9.119, 14.37], [2.172, 10.089, 24.23], [3.923, 8.94, 24.656], [9.17, 0.842, 22.646], [5.687, 0.994, 20.445], [7.468, 2.125, 20.921], [5.623, 7.694, 18.979], [2.041, 9.396, 20.151], [7.432, 7.377, 20.989], [6.125, 0.942, 16.84], [3.922, 0.882, 24.6], [2.172, 8.622, 22.838], [5.067, 7.31, 14.664], [5.672, 6.098, 22.643], [2.363, 5.74, 20.622], [3.921, 2.257, 23.129], [9.171, 3.367, 22.84], [5.672, 4.841, 24.225], [7.418, 3.692, 24.655], [3.92, 7.508, 23.127], [0.403, 3.121, 19.016], [7.42, 8.94, 24.652], [3.682, 8.48, 19.194], [3.94, 1.858, 21.043], [0.423, 3.689, 24.655], [7.644, 3.921, 17.09], [5.672, 10.09, 24.228], [9.173, 8.619, 22.837], [0.419, 6.13, 24.605], [9.002, 0.747, 20.454], [1.916, 1.691, 18.757], [9.175, 6.091, 22.644], [2.286, 0.792, 20.51], [2.166, 6.096, 22.646], [3.922, 3.691, 24.655], [5.79, 4.839, 18.681], [7.473, 8.554, 19.164], [0.421, 7.502, 23.13], [8.797, 7.063, 18.856], [7.398, 3.589, 19.071], [0.504, 4.007, 14.946], [0.422, 8.938, 24.656], [7.421, 6.133, 24.596], [3.942, 7.437, 21.001], [2.171, 4.84, 24.228], [7.42, 2.254, 23.13], [0.373, 6.911, 20.837], [9.298, 4.335, 19.437], [0.422, 2.254, 23.129], [5.671, 3.374, 22.834], [7.252, 4.839, 20.731], [6.493, 4.526, 14.566], [0.368, 1.634, 20.881], [5.674, 0.848, 22.648], [9.172, 4.839, 24.229], [0.419, 0.879, 24.6], [1.277, 4.156, 20.364], [2.856, 0.684, 16.848], [4.058, 4.818, 20.754], [9.665, 10.474, 14.551], [2.559, 6.742, 18.877], [1.059, 1.493, 13.839], [4.592, 2.266, 16.536], [9.362, 0.183, 16.791], [6.18, 6.317, 13.114], [4.856, 10.057, 16.09], [9.485, 9.706, 19.211], [7.875, 3.584, 11.808], [4.368, 10.429, 19.307], [0.717, 1.364, 16.253], [5.066, 4.604, 16.466], [9.182, 1.846, 18.734], [9.714, 8.361, 16.436], [8.512, 3.8, 15.106], [0.547, 7.933, 18.558], [1.773, 5.467, 13.24], [5.242, 10.093, 13.165], [7.727, 1.508, 15.863], [6.243, 1.865, 18.691]]}, "run_times": ["melt and quench of 2 cells with the learned potential PET-MAD, 64 runs (166 atoms): 2,621 to 6,286 s each on 4 vCPUs (AMD EPYC, Intel Xeon).", "r²SCAN relaxation, 128 runs (166 atoms): 142 to 2,035 s each on 16 vCPUs (AMD EPYC, Intel Xeon).", "HSE06 single point, 4 runs (166 atoms): 445 to 639 s each on 16 vCPUs (AMD EPYC)."]}